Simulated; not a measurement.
{"material": "amorphous Sn₄₈Zn₃₄W₁₈ oxide", "nominal_atomic_percent": {"O": 64.79, "Sn": 16.9, "W": 6.34, "Zn": 11.97}, "how_its_cells_were_made": "The learned potential PET-MAD-S 1.6 cooled 6 melts of about 100 atoms (starting temperature 3100 to 3900 K) at 67 to 86 K/ps, with its pressure corrected to DFT's, to 45% of their starting temperature, and then to 300 K in a few ps. VASP, in r²SCAN+rVV10 without spin, then relaxed each glass's atoms and volume at 0 K. Springs kept the hot anions from pairing. So fast a quench leaves more disorder than a real glass has, and the composition may really crystallise or unmix.", "cell": "Number 1 of 6. One cell's values scatter about the glass's.", "atoms_in_the_cell": {"O": 64, "Sn": 17, "W": 6, "Zn": 12}, "structure": {"method": "A learned potential's quench, last relaxed in r²SCAN+rVV10 by our DFT code.", "cubic_cell_side_angstrom": 10.775, "positions_angstrom": {"O": [[5.88, 9.67, 0.82], [2.26, 4.95, 5.33], [3.4, 2.17, 2.97], [3.17, 8.75, 6.56], [6.73, 0.57, 9.9], [0.77, 9.74, 4.83], [9.89, 7.6, 8.03], [4.19, 5.83, 7.29], [6.8, 4.45, 6.29], [8.6, 9.22, 2.16], [7.63, 6.21, 9.25], [9.33, 5.31, 6.13], [3.75, 3.19, 7.69], [6.04, 8.48, 3.2], [6.08, 8.8, 9.01], [0.28, 6.58, 4.35], [9.93, 5.17, 9.65], [8.6, 10.07, 8.11], [3.21, 9.38, 1.83], [3.79, 10.19, 4.16], [1.26, 6.99, 6.83], [8.13, 3.94, 0.41], [5.9, 1.14, 3.05], [6.4, 3.2, 8.92], [10.49, 0.66, 6.82], [3.61, 9.27, 9.93], [8.3, 8.44, 10.56], [4.05, 6.73, 1.35], [2.71, 7.33, 3.98], [3.22, 3.83, 10.66], [7.22, 7.27, 6.95], [1.0, 2.91, 4.81], [8.92, 8.38, 5.1], [5.04, 6.81, 5.04], [1.17, 1.68, 9.23], [6.96, 3.45, 3.61], [10.22, 1.05, 3.06], [0.88, 8.03, 10.67], [4.57, 4.72, 3.05], [1.39, 4.24, 8.48], [6.77, 6.13, 1.08], [8.21, 1.42, 1.47], [4.73, 0.22, 8.04], [4.78, 2.86, 5.16], [7.56, 6.08, 4.17], [8.67, 2.7, 5.11], [5.53, 3.24, 1.35], [4.26, 1.02, 10.66], [9.76, 4.39, 3.71], [6.15, 9.64, 5.88], [0.37, 8.94, 2.49], [6.96, 1.52, 6.88], [9.51, 6.47, 1.2], [0.14, 3.24, 0.33], [1.52, 4.69, 2.54], [5.07, 5.42, 9.66], [2.56, 6.64, 9.43], [9.78, 3.24, 7.7], [8.21, 0.04, 4.51], [1.44, 1.2, 1.39], [9.44, 1.84, 9.65], [1.09, 9.69, 8.32], [10.07, 10.43, 0.03], [2.85, 0.94, 6.12]], "Sn": [[9.77, 9.8, 3.77], [7.99, 8.2, 8.58], [10.16, 7.13, 6.07], [2.13, 9.11, 3.48], [3.16, 6.81, 5.9], [5.63, 2.94, 7.1], [4.91, 5.06, 0.81], [4.28, 10.31, 6.16], [3.31, 4.87, 8.84], [8.0, 1.7, 3.44], [6.74, 7.86, 5.07], [2.52, 1.96, 10.68], [10.4, 0.21, 8.77], [4.98, 10.14, 2.54], [10.18, 1.49, 0.97], [10.04, 8.46, 0.89], [1.11, 7.75, 8.7]], "W": [[5.08, 10.18, 9.62], [4.96, 2.98, 3.31], [8.11, 4.56, 5.0], [10.67, 3.58, 9.22], [0.76, 4.82, 4.06], [8.33, 5.61, 0.09]], "Zn": [[4.46, 6.81, 3.21], [7.8, 10.66, 6.41], [2.89, 7.88, 0.35], [7.79, 10.46, 0.5], [1.42, 10.5, 6.53], [6.05, 5.99, 7.96], [6.93, 8.03, 1.49], [5.92, 2.26, 10.56], [1.44, 1.82, 3.25], [7.79, 1.83, 8.64], [10.32, 2.34, 6.03], [2.73, 2.95, 5.99]]}}, "density": {"method": "The volume that VASP's r²SCAN+rVV10 gave after the learned potential's quench.", "known_error": "It was 4% from the measured density (root mean square) in 45 oxide glasses and dense films.", "g_per_cm3": 6.54}, "thermal_conductivity": {"method": "Calculated by the harmonic theory of Allen and Feldman, in r²SCAN+rVV10 without spin, by our plane-wave PAW DFT code. That relaxed the cell's atoms again at its volume, to 0.003 eV/Å, and found its force constants by perturbation theory, at 500 eV and Γ. They were interpolated to 4×4×4 wavevectors, with the long-ranged forces of the Born charges. A mode's diffusivity sums its couplings to the others by the heat flux, and we gave that sum's delta function a Gaussian's standard deviation of 1 meV, which is four spacings of the lower half of the modes. The modes have Bose–Einstein statistics, and the structure is frozen at every temperature. Anharmonicity, the long free paths of sound waves, any electrons' heat and a film's interfaces are left out.", "known_error": "It usually reads low, and it failed its check on films. For about 55 bulk oxide glasses at room temperature, it gave a median 0.8 of the measured value, and 0.65 to 1.1 for eight in ten. About a quarter of those were measured as diffusivities, which we multiplied by our own heat capacities. For 19 oxide and nitride films the median was 0.8 too, but that range was 0.5 to 1.6, and it predicted the changes between one laboratory's films no better than assuming none. In–Zn and In–Ga–Zn oxides read 0.45 to 0.75, and no oxide of Hf or Zr could be checked. Other temperatures are nearly unchecked, and the cold values can be much lower still, as Si₃N₄'s was at 100 K.", "at_300_k_w_per_m_k": 0.734, "along_x_y_and_z_at_300_k_w_per_m_k": [0.799, 0.679, 0.724], "by_temperature_w_per_m_k": {"100 K": 0.414, "150 K": 0.543, "200 K": 0.63, "250 K": 0.691, "300 K": 0.734, "400 K": 0.787, "500 K": 0.817, "600 K": 0.834}}, "dielectric_response": {"method": "Perturbation theory in r²SCAN+rVV10 by our DFT code, on a shifted 2×2×2 mesh, with the ions' part from the harmonic modes at Γ. One soft mode can dominate that part in a cell.", "known_error": "These weren't themselves checked against measurements. In 356 oxide cells both constants were a median 2% above those of a method in VASP, whose static constant erred by about 25% against measured oxides. That one was 1.6 to 1.8 times too high for five of nine films with much La or Zr, and only 0.4 to 0.6 of the four highest measured constants, those of Nb₂O₅, SrTa₂O₆, LaLuO₃ and a bismuth borate.", "electronic_dielectric_constant": 4.29, "static_dielectric_constant": 15.9, "mean_born_charges_e": {"O": -2.08, "Sn": 4.14, "W": 5.85, "Zn": 2.31}}, "run_times": ["r²SCAN+rVV10 relaxation, perturbation theory with a field and Allen–Feldman sums in our DFT code (99 atoms): 572 s on 16 vCPUs (AMD EPYC)."]}